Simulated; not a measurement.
{"formula": "Mg5Pd6Pt", "space_group": "Immm", "property": "relaxed structure and formation energy", "method": {"name": "r²SCAN", "program": "dft", "known_error": "On alloys and other crystals with few anions or none in our tests, it missed measured formation enthalpies by 0.05 eV per atom and volumes by 1.5% on average. Its competing phases and elements may have used any of our builds. Put on one zero, their energies agreed within 0.13 meV per atom in nine of ten, but about one magnetic run in fifty ended in another state."}, "notes": ["A learned potential took the relaxation's first steps, and DFT finished it. No distortion of lower symmetry was looked for, except any that an order of spins or orbitals brings, so the crystal may be unstable against one.", "The values with spin–orbit coupling rest on a further run, with no atom moved. All the others leave it out.", "The hull is built from a list of measured and predicted phases of these elements, in the same method. Most of those were relaxed by a learned potential and then loosely by DFT, which in a few left the potential's cell as it was.", "In our tests the cohesive energies of 22 transition metals missed by 0.4 eV per atom on average, and a compound carries its elements' errors in proportion.", "The states at the Fermi level are averaged over about 0.1 eV.", "A label such as Mg1 counts that element's sites, in the structure's order.", "The formation energy is relative to hcp Mg, fcc Pd (ferromagnetic in r²SCAN, unlike the real metal; the moments lower that metal by about 10 meV per Pd atom) and fcc Pt.", "Our list of phases has no other structure of this formula, so none was compared."], "values": {"formation_energy_eV_per_atom": -0.668, "energy_above_hull_meV_per_atom": 27, "cohesive_energy_eV_per_atom": 3.9, "band_gap_eV": 0.0, "states_at_fermi_level_per_eV_per_atom": 0.26, "unenhanced_sommerfeld_coefficient_mJ_per_K2_per_mol_of_atoms": 0.62, "density_g_per_cm3": 8.54, "volume_Å3_per_atom": 15.47, "magnetic_order": "none", "formation_energy_with_spin_orbit_eV_per_atom": -0.66, "band_gap_with_spin_orbit_eV": 0.0, "states_at_fermi_level_with_spin_orbit_per_eV_per_atom": 0.27, "dimensions_of_bonding": 3, "is_polar": false, "nearest_neighbours_Å": {"Mg–Pd": 2.65, "Pd–Pt": 2.8}, "neighbours": {"Mg1": "8 Pd (4 at 2.65 and 4 at 2.69 Å) and 4 Mg at 3.02 Å [distorted cuboctahedron]", "Mg2": "8 Pd (2 at 2.67, 4 at 2.81 and 2 at 2.85 Å), 2 Pt at 2.80 Å and 2 Mg at 3.06 Å [cuboctahedron]", "Mg3": "8 Pd at 2.70 Å and 4 Mg (2 at 3.02 and 2 at 3.06 Å) [distorted cuboctahedron]", "Pd1": "6 Mg (2 at 2.65, 2 at 2.67 and 2 at 2.70 Å), 2 Pt at 2.85 Å and 4 Pd at 2.98 Å", "Pd2": "7 Mg at 2.69 to 2.85 Å, 1 Pt at 2.80 Å and 4 Pd (2 at 2.94 and 2 at 2.98 Å)", "Pt": "8 Pd (4 at 2.80 and 4 at 2.85 Å) and 4 Mg at 2.80 Å [cuboctahedron]"}, "lowest_mixture_of_other_formulas": [{"formula": "Mg2Pd3", "space_group": "C2/m", "share_of_atoms": 0.833, "formation_energy_eV_per_atom": -0.652, "structure_is_by_analogy": true}, {"formula": "MgPt", "space_group": "P4/mmm", "share_of_atoms": 0.167, "formation_energy_eV_per_atom": -0.912, "structure_is_by_analogy": true}], "energy_above_that_mixture_meV_per_atom": 27}, "structure": {"cell": {"a": 4.21, "b": 7.059, "c": 12.496}, "sites": [["Mg", "2a", 0, 0, 0], ["Mg", "4i", 0, 0, 0.3518], ["Mg", "4j", 0.5, 0, 0.1738], ["Pd", "4h", 0, 0.2728, 0.5], ["Pd", "8l", 0, 0.2386, 0.1683], ["Pt", "2d", 0.5, 0, 0.5]], "relaxed_in": "r²SCAN", "before_relaxation": {"source": "a calculated one from the Alexandria database", "space_group": "Immm", "cell": {"a": 4.238, "b": 7.105, "c": 12.668}, "sites": [["Mg", "2a", 0, 0, 0], ["Mg", "4i", 0, 0, 0.3513], ["Mg", "4j", 0.5, 0, 0.1736], ["Pd", "4h", 0, 0.272, 0.5], ["Pd", "8l", 0, 0.2389, 0.1683], ["Pt", "2d", 0.5, 0, 0.5]]}}, "notes_on_the_results": {"notes": ["The relaxed crystal is itself among the listed phases, one from Alexandria.", "No lower state came from starting with parallel or opposed spins."]}, "run_times": {"relaxation_and_ground_state": ["The learned potential PET-MAD, first guess at the structure, which DFT may not use (12 atoms): 17 s on 4 vCPUs (AMD EPYC).", "r²SCAN single point, 8 runs (12 atoms): from 10 s (192 k-points, light settings) to 21 s (192 k-points, spin-polarised, light settings) on 4 vCPUs (AMD EPYC), summing to 2.1 min.", "r²SCAN single point, 4 runs (24 atoms, spin-polarised, light settings): from 15 s (96 k-points) to 22 s (120 k-points) on 16 vCPUs (AMD EPYC), summing to 72 s.", "r²SCAN relaxation, 2 runs (12 atoms, 4 steps): 9 s (243 k-points) and 17 s (480 k-points) on 16 vCPUs (AMD EPYC).", "r²SCAN single point with band energies (12 atoms, 240 k-points, bands at 192 k-points): 16 s on 16 vCPUs (AMD EPYC).", "r²SCAN single point with density of states (12 atoms, 135 k-points, 1,080-point k-mesh for the density of states): 12 s on 16 vCPUs (AMD EPYC).", "r²SCAN+SOC single point with density of states (12 atoms, 135 k-points, 1,080-point k-mesh for the density of states): 34 s on 16 vCPUs (AMD EPYC).", "Together these used 52 vCPU-minutes."]}}